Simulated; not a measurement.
{"formula": "BaV6O11", "space_group": "P6_3/mmc", "property": "the elastic constants, and the bulk, shear and Young's moduli, in a hybrid", "method": {"name": "small strains in a hybrid, starting from the crystal as relaxed in PBE0", "program": "dft", "run_in": "PBE0", "as_run": ["There are no elastic constants in PBE0. No k-mesh that a hybrid can take was found to suit all the strained cells."], "in_general": "The crystal is strained slightly along each independent direction, in the hybrid that relaxed it and its own magnetic order. Each cell's atoms are relaxed on a coarse k-mesh, and r²SCAN's change of stress on a fine one corrects for that, except in a magnetic or correlated insulator, or where a strain nearly closes r²SCAN's gap. The moduli are Hill's means at 0 K. The DFT code relaxes the crystal and each strained cell's atoms, and gives the stresses. Our own scripts combine them and fit the constants."}, "values": {"bulk_modulus_in_GPa": null, "shear_modulus_in_GPa": null, "Young's_modulus_in_GPa": null}, "structure": {"cell": {"a": 5.826, "c": 13.298}, "sites": [["Ba", "2c", "1/3", "2/3", 0.25], ["V", "2d", "1/3", "2/3", 0.75], ["V", "4e", 0, 0, 0.1471], ["V", "6g", 0.5, 0, 0], ["O", "4f", "1/3", "2/3", 0.5834], ["O", "6h", 0.8512, 0.7024, 0.25], ["O", "12k", 0.1748, 0.3496, 0.0764]], "relaxed_in": "PBE0", "starting_structure": "a calculated one from the Materials Project"}, "notes_on_the_results": {"notes": ["There are no elastic constants in PBE0. No k-mesh that a hybrid can take was found to suit all the strained cells."]}}